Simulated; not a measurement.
{"formula": "CaIn2F8", "space_group": "C2/m", "property": "Seebeck coefficient against doping and temperature", "of": {"carriers": "holes"}, "method": {"name": "Boltzmann equation at a constant relaxation time, on HSE06's bands with spin–orbit coupling, as our own script fitted them to its levels and r²SCAN's", "program": "The DFT code and BoltzTraP2 26.3.1", "known_error": "In our only tests with gaps over 1 eV in r²SCAN, on three oxides and TiCoSb, whose gaps reach 2.2 eV, it fell short of all 14 measured coefficients, typically by a third."}, "notes": ["BoltzTraP2 interpolated the bands from 131 k-points that symmetry leaves distinct, and misses further points near the edges by about 2 meV.", "Each mass is that of one parabolic band with as many holes and the same conductivity or Seebeck coefficient.", "The values without an axis are for grains of all orientations side by side. In so low a symmetry the axes are the conductivity's principal ones, which are found anew at each doping and temperature.", "While one sign of carrier conducts, the coefficient depends on how the relaxation time changes with energy, and not on its length. The second set of values has scattering in proportion to the density of states, which in doped crystals missed measurements by more, nearly always falling short, and sometimes had the wrong sign.", "Doping only moves the Fermi level in the static crystal's bands, which is crude at 10²¹ per cm³. Phonon drag and polarons are left out, and whether the crystal can be so doped or so heated isn't calculated.", "The remaining notes are on the crystal's structure and ground state.", "The gap of a halide in r²SCAN is typically 25 to 35% too narrow, by our tests."], "caution": "Some of these results are doubtful; see the notes after them.", "values": {"net_doping_per_cm3": [1e+18, 1e+19, 1e+20, 1e+21], "seebeck_coefficient_microvolt_per_K": {"300 K": [819, 621, 423, 227], "600 K": [883, 684, 486, 288], "900 K": [918, 720, 522, 323]}, "seebeck_coefficient_with_scattering_by_density_of_states_microvolt_per_K": {"300 K": [771, 572, 375, 185], "600 K": [862, 663, 465, 269], "900 K": [906, 708, 510, 312]}, "seebeck_coefficient_by_axis_microvolt_per_K": {"best conducting": {"300 K": [812, 614, 416, 220], "600 K": [877, 679, 481, 283], "900 K": [913, 715, 517, 318]}, "second": {"300 K": [806, 607, 409, 212], "600 K": [901, 703, 504, 306], "900 K": [925, 728, 529, 330]}, "third": {"300 K": [851, 653, 454, 258], "600 K": [872, 674, 475, 278], "900 K": [917, 719, 521, 323]}}, "conductivity_over_relaxation_time_1e18_per_ohm_m_s": {"300 K": [0.0027, 0.027, 0.27, 2.5], "600 K": [0.0016, 0.016, 0.16, 1.6], "900 K": [0.0012, 0.012, 0.12, 1.2]}, "conductivity_over_relaxation_time_by_axis_1e18_per_ohm_m_s": {"best conducting": {"300 K": [0.0037, 0.037, 0.37, 3.4], "600 K": [0.0021, 0.021, 0.21, 2.0], "900 K": [0.0016, 0.016, 0.16, 1.5]}, "second": {"300 K": [0.0025, 0.025, 0.24, 2.2], "600 K": [0.0014, 0.014, 0.14, 1.4], "900 K": [0.0011, 0.011, 0.11, 1.1]}, "third": {"300 K": [0.0018, 0.018, 0.18, 1.8], "600 K": [0.0013, 0.013, 0.13, 1.3], "900 K": [0.00097, 0.0097, 0.097, 0.94]}}, "fermi_level_below_the_valence_band_top_eV": {"300 K": [-0.2, -0.14, -0.08, -0.01], "600 K": [-0.45, -0.33, -0.21, -0.09], "900 K": [-0.71, -0.53, -0.35, -0.17]}, "conductivity_mass_in_electron_masses": {"300 K": [10, 10, 11, 11], "600 K": [17, 17, 17, 18], "900 K": [23, 23, 23, 24]}, "seebeck_mass_in_electron_masses": {"300 K": [12, 12, 12, 12], "600 K": [10, 10, 10, 10], "900 K": [8.9, 8.9, 8.9, 8.8]}, "highest_power_factor_over_relaxation_time_1e10_W_per_m_K2_s": {"300 K": 13, "600 K": 13, "900 K": 12}, "doping_at_that_power_factor_per_cm3": {"300 K": 1e+21, "600 K": 1e+21, "900 K": 1e+21}, "seebeck_coefficient_at_that_power_factor_microvolt_per_K": {"300 K": 227, "600 K": 288, "900 K": 323}, "gap_of_these_bands_eV": 6.88}, "structure": {"cell": {"a": 8.886, "b": 6.689, "c": 5.512, "beta": 103.21}, "sites": [["Ca", "2a", 0, 0, 0], ["In", "4i", 0.3192, 0, 0.5561], ["F", "4i", 0.1883, 0, 0.811], ["F", "4i", 0.438, 0, 0.2683], ["F", "8j", 0.1433, 0.1921, 0.3206]], "relaxed_in": "r²SCAN", "starting_structure": "a calculated one from the Alexandria database"}, "ground_state": {"method": "r²SCAN", "program": "dft", "energy_above_hull_meV_per_atom": 33, "magnetic_order": "none"}, "notes_on_the_results": {"notes": ["The holes are so heavy that they may hop rather than move in bands, which the calculation assumes.", "The bands are r²SCAN's, corrected by a fit to HSE06's own levels at 48 k-points. Near the edges the fit misses a point that is left out of it by about 6 meV, on average.", "The bands have a gap of 6.88 eV, against a gap of 5.46 eV in r²SCAN with spin–orbit coupling.", "Within 0.3 eV of their top, the valence bands have maxima at a point near k = (0.1, 0.26, 0.15) (4 valleys), at a point near k = (0, 0, 0.19) (2 valleys, 0.02 eV lower), at the zone-boundary point k = (0, 0, 0.5) (one valley, 0.18 eV lower) and at Γ (one valley, 0.20 eV lower). Here k is in the reciprocal axes of the conventional cell. Valleys with a barrier of under 15 meV between them count as one.", "The highest power factor is sought among the dopings of 10¹⁷ to 10²¹ per cm³ that give the coefficient the carriers' own sign, and leave the Fermi level within 0.5 eV of the gap. At 300, 600 and 900 K it is still rising at one of those limits."]}, "run_times": {"this_property": ["r²SCAN+SOC single point with band energies, 5 runs (11 atoms, 60 k-points): from 7 s (bands at 10 k-points) to 16 s (bands at 72 k-points) on 16 vCPUs (AMD EPYC), summing to 53 s.", "Gaussian-process model of a hybrid's correction to the bands, 3 runs: 1 to 2 s each on 4 vCPUs (Intel Xeon), summing to 5 s.", "HSE06+SOC single point with band energies, 2 runs (11 atoms, 3×3×3 k-mesh, light settings): 50 s (bands at 17 k-points) and 61 s (bands at 21 k-points) on 16 vCPUs (AMD EPYC).", "BoltzTraP2, band interpolation and Boltzmann transport (11 atoms, 15 bands, 131 irreducible k-points): 9 s on 4 vCPUs (Intel Xeon).", "BoltzTraP2, band interpolation and search for valleys (11 atoms, 15 bands, 131 irreducible k-points): 3 s on 4 vCPUs (Intel Xeon).", "Together these used 45 vCPU-minutes."]}}